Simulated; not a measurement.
{"formula": "Sr3Sn5S12", "space_group": "Ia-3d", "property": "vacancy", "of": {"defect": "Sr vacancy", "charge": 0}, "method": {"name": "r²SCAN+rVV10 supercell, relaxed in a fixed cell", "program": "dft", "known_error": "In 25 pure metals the vacancy's energy was 0.3 eV from the measured one on average and up to 1.1 eV off; no alloy or metallic compound was checked, and of magnetic compounds only two oxides, whose O vacancies were 0.3 and 0.9 eV too high."}, "notes": ["It is in a supercell of 80 atoms that repeats every 13.9 Å.", "In the compound the chemical potential of Sr is at most its element's, and wherever it is lower, the vacancy costs less by as much.", "The values leave out spin–orbit coupling."], "caution": "Some of these results are doubtful; see the notes after them.", "values": {"formation_energy_with_its_atom_put_in_its_element_eV": 5.89, "the_same_with_no_atom_moved_eV": 6.3, "element_as": "fcc Sr (space group Fm-3m, ferromagnetic in r²SCAN+rVV10, unlike the real metal; the moments lower that metal by about 8 meV per Sr atom)", "change_of_net_moment_muB": 0.0}, "structure": {"cell": {"a": 16.049}, "sites": [["Sr", "24c", 0.125, 0, 0.25], ["Sn", "16a", 0, 0, 0], ["Sn", "24d", 0.375, 0, 0.25], ["S", "96h", 0.0284, 0.0613, 0.6522]], "relaxed_in": "r²SCAN+rVV10", "starting_structure": "a calculated one from the Alexandria database"}, "ground_state": {"method": "r²SCAN+rVV10", "program": "dft", "energy_above_hull_meV_per_atom": 60, "magnetic_order": "none"}, "notes_on_the_results": {"notes": ["The energy with no atom moved is rough, since it adds the gain by relaxing as found on the relaxation's coarser k-points.", "Relaxing moves the nearest atoms: 8 S by between 0.07 Å inwards and 0.05 Å outwards.", "The final run's finer k-points raised the vacancy's energy by 0.28 eV, which is included. A learned potential (PET-OMat) gave DFT its first guess, and found no other low minimum by pushing the atoms around this vacancy.", "The remaining notes are on the crystal's structure and ground state.", "The ground state's Fermi level lies about 0.7 eV above a gap of about 0.9 eV, with 8 electrons between them for every 80 atoms."]}, "run_times": {"this_property": ["The learned potential PET-OMat, relaxations of a supercell with a vacancy (79 atoms, 1 defect position): 50 s on 16 vCPUs (AMD EPYC).", "r²SCAN+rVV10 relaxation in a fixed cell, 4 runs (2×2×2 k-mesh): from 36 s to 2.0 min (both of those: 79 atoms, spin-polarised, 2 steps) on 16 vCPUs, summing to 4.1 min.", "r²SCAN+rVV10 single point, 8 runs: from 19 s (80 atoms, 2×2×2 k-mesh) to 6.8 min (79 atoms, 3×3×3 k-mesh, spin-polarised) on 16 vCPUs, summing to 14 min.", "Together these used 5.1 vCPU-hours.", "Its runs, timed or not, include those on the perfect crystal, but not any shared ones behind its element's energy."]}}